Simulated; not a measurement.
{"formula": "Pd3Pt2Zn3", "space_group": "Immm", "property": "electric field gradients and quadrupole couplings", "method": {"name": "r²SCAN", "program": "our DFT code", "known_error": "These runs use's own PAW data, which differ from the ground state's."}, "notes": ["The gradients are for atoms at rest. Vzz is the tensor's principal value of largest size. A coupling is the size of eQVzz/h, for the isotope's tabulated quadrupole moment Q (Stone, IAEA, INDC(NDS)-0833, 2021). A site's number counts its element's sites in the structure's order.", "Spin–orbit coupling is left out, which can move the gradients at and beside Pt. In our tests it moved some heavy elements' by next to nothing, and Bi's in Bi₂Se₃ by over half.", "We haven't compared a gradient at Pt with measurement, so the known error doesn't cover it."], "caution": "Some of these results are doubtful; see the notes after them.", "structure": {"cell": {"a": 3.593, "b": 4.069, "c": 15.79}, "sites": [["Pd", "2a", 0, 0, 0], ["Pd", "4j", 0.5, 0, 0.3791], ["Pt", "4i", 0, 0, 0.2441], ["Zn", "2c", 0.5, 0.5, 0], ["Zn", "4j", 0.5, 0, 0.1266]], "relaxed_in": "r²SCAN", "starting_structure": "a calculated one from the Alexandria database"}, "values": {"sites": {"Pd1": {"Vzz_1e21_V_per_m2": 8.28, "asymmetry": 0.13, "isotope": "105Pd", "quadrupole_coupling_size_MHz": 132, "highest_NQR_line_MHz": 39.5}, "Pd2": {"Vzz_1e21_V_per_m2": 3.8, "asymmetry": 0.9, "isotope": "105Pd", "quadrupole_coupling_size_MHz": 60.7, "highest_NQR_line_MHz": 16.3}, "Pt": {"Vzz_1e21_V_per_m2": 9.41, "asymmetry": 0.35, "Vzz_axis": "along c"}, "Zn1": {"Vzz_1e21_V_per_m2": -3.28, "asymmetry": 0.67, "isotope": "67Zn", "quadrupole_coupling_size_MHz": 9.69, "highest_NQR_line_MHz": 2.71}, "Zn2": {"Vzz_1e21_V_per_m2": 2.19, "asymmetry": 0.82, "isotope": "67Zn", "quadrupole_coupling_size_MHz": 6.47, "highest_NQR_line_MHz": 1.76}}}, "ground_state": {"method": "r²SCAN", "program": "our DFT code", "energy_above_hull_meV_per_atom": 57, "magnetic_order": "none"}, "notes_on_the_results": {"notes": ["By Löwdin's projections in our DFT code, Pt's d orbitals hold 9.19 electrons, and dxy + dx²−y² − (dxz + dyz)/2 − dz² is −0.09, with z along the axis of Vzz. These counts move charge from anions to cations, so they compare only between sites with like neighbours, and to about 0.03 electron. A positive imbalance makes Vzz more positive, but uneven p orbitals, which aren't counted, often outweigh it.", "The gradient at Pd1, Pd2 and Pt is what is left of large parts that cancel. In our repeats of gradients over 0.3 × 10²¹ V/m² that passed our other checks, our DFT code's and VASP's sizes differed by over a quarter at 3 of 36 sites of Pd.", "At Pd1, Pd2, Zn1 and Zn2, a coarser mesh of k-points may change the gradient by up to a quarter, or by 0.04 × 10²¹ V/m² where it is small.", "Where the asymmetry is near 1, Vzz's sign and axis say little."]}, "run_times": {"this_property": ["Our DFT code, r²SCAN single point with electric field gradients (8 atoms, 3,456 k-points): 1.8 min on 4 vCPUs (Intel Xeon).", "Our DFT code, r²SCAN single point with electric field gradients on a coarser k-mesh as a check (8 atoms, 1,600 k-points): 78 s on 4 vCPUs (Intel Xeon).", "Our DFT code, r²SCAN single point (8 atoms, 784 k-points): 42 s on 4 vCPUs (AMD EPYC).", "Together these used 15 vCPU-minutes."]}}